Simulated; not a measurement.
{"formula": "RuAs2", "space_group": "Pnnm", "property": "an insulator's quasiparticle gap, as photoemission measures it", "method": {"name": "a repeat of G₀W₀, starting from the crystal as relaxed in r²SCAN", "program": "VASP 6.6.1", "settings": {"start": "r²SCAN"}, "as_run": ["G₀W₀ was repeated only on a coarser k-mesh and with the smaller bases, with no estimate of the repeat's own error. The corrections for finer meshes and for the largest basis are our DFT code's in both results, and are unchecked."], "by_quantity": ["band gap, least direct gap: G₀W₀ from r²SCAN"], "the_first_calculation_in_general": "One step of many-body perturbation theory corrects a starting functional's band edges for screened exchange and correlation. Excitons, phonons and spin–orbit coupling, which usually lower absorption edges, are left out. Started from r²SCAN it averaged 0.1 eV above 24 simple solids' measured gaps, and started from HSE06 0.3, scattering by 0.2. From r²SCAN, shallow filled d levels left gaps too narrow, by 1.4 eV in CuCl and 0.5 in ZnO, probably partly because our basis is incomplete. Our DFT code calculates the quasiparticle levels. Our own scripts extrapolate them in plane waves and k-points, interpolate the corrections onto the crystal's denser bands, and for heavy atoms may estimate spin–orbit coupling from its effect in r²SCAN."}, "caution": "Some of these results are doubtful; see the notes after them.", "structure": {"cell": {"a": 5.435, "b": 6.202, "c": 3.001}, "sites": [["Ru", "2a", 0, 0, 0], ["As", "4g", 0.1708, 0.3668, 0]], "relaxed_in": "r²SCAN", "starting_structure": "a measured one from the Crystallography Open Database"}, "values": {"band_gap_by_G₀W₀_from_r²SCAN_in_eV": 0.89, "least_direct_gap_by_G₀W₀_from_r²SCAN_in_eV": 1.15, "excess_of_the_least_direct_gap_over_the_band_gap_by_G₀W₀_from_r²SCAN_in_eV": 0.26}, "notes_on_the_results": {"notes": ["VASP repeated G₀W₀ from r²SCAN on the ground state's structure, with its own PAW files, on 4 k-points. A band edge lies off that mesh, so the two codes are taken to differ there as they do on it. VASP also repeated the runs that extrapolate the basis, up to a cutoff of 260 eV in the screening, on a coarse mesh. The corrections for finer meshes and higher cutoffs are our DFT code's.", "Band gap by G₀W₀: 0.89 eV with VASP's runs in place of those of our DFT code, against 0.85 from our DFT code alone. The least direct gap is 1.15 eV, against 1.11.", "G₀W₀ was repeated only on a coarser k-mesh and with the smaller bases, with no estimate of the repeat's own error. The corrections for finer meshes and for the largest basis are our DFT code's in both results, and are unchecked."]}, "run_times": {"this_calculation": ["VASP, G₀W₀@r²SCAN quasiparticle energies with their ground state, 3 runs (6 atoms, 4 k-points): from 67 s (288 bands, 100 eV screening cutoff) to 2.9 min (1,024 bands, 260 eV screening cutoff) on 16 vCPUs (AMD EPYC), summing to 5.3 min."]}}